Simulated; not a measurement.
{"formula": "ScTc2O8Cl", "space_group": "P-3m1", "property": "effective masses", "method": {"name": "r²SCAN without spin–orbit coupling or phonons, as the bare bands' conductivity masses, averaged over each edge's carriers at 300 K", "program": "The DFT code and BoltzTraP2 26.3.1", "known_error": "We have no test on bands as narrow as its holes', whose masses depend strongly on the functional, and whose real carriers often hop as small polarons, while in our tests the electrons' masses of 12 semiconductors were 8% off HSE06's."}, "notes": ["A carrier's mass is the harmonic mean over directions.", "The distance to the next band is the least at one k-point, among the states within 0.1 eV of the edge.", "The remaining notes are on the crystal's structure and ground state.", "The gap in r²SCAN is typically 20 to 30% too narrow, by our tests."], "caution": "Some of these results are doubtful; see the notes after them.", "values": {"electron_mass_mₑ": 1.2, "electron_masses_by_direction_mₑ": {"in the ab plane": 0.88, "along c": 3.4}, "electron_density_of_states_mass_mₑ": 2.0, "effective_density_of_conduction_states_at_300_K_per_cm3": 7.3e+19, "conduction_bottom_at": "Γ", "distance_to_the_next_conduction_band_eV": 0.0, "hole_mass_mₑ": 7.4, "hole_masses_by_direction_mₑ": {"in the ab plane": 5.5, "along c": 27}, "hole_density_of_states_mass_mₑ": 22, "effective_density_of_valence_states_at_300_K_per_cm3": 2.6e+21, "valence_top_at": "L", "distance_to_the_next_valence_band_eV": 0.0}, "structure": {"cell": {"a": 6.462, "c": 5.312}, "sites": [["Sc", "1a", 0, 0, 0], ["Tc", "2d", "1/3", "2/3", 0.2421], ["O", "2d", "1/3", "2/3", 0.5598], ["O", "6i", 0.1884, 0.8116, 0.1361], ["Cl", "1b", 0, 0, 0.5]], "relaxed_in": "r²SCAN", "starting_structure": "a calculated one from the Alexandria database"}, "ground_state": {"method": "r²SCAN", "program": "dft", "energy_above_hull_meV_per_atom": 9, "magnetic_order": "none"}, "notes_on_the_results": {"notes": ["Two bands meet at the conduction bottom, to within 5 meV.", "With spin–orbit coupling the valence top is at K, so the holes' masses may differ from these."]}, "run_times": {"this_property": ["r²SCAN single point with band energies, 3 runs (12 atoms, 60 k-points): from 7 s (bands at 1 k-point) to 16 s (bands at 64 k-points) on 4 vCPUs (Intel Xeon), summing to 39 s.", "r²SCAN single point with band energies, 3 runs (12 atoms, 60 k-points): from 8 s (bands at 281 k-points) to 18 s (bands at 320 k-points) on 16 vCPUs (Intel Xeon), summing to 42 s.", "BoltzTraP2, band interpolation and Boltzmann transport (12 atoms, 4 bands, 356 irreducible k-points): 6 s on 4 vCPUs (AMD EPYC).", "Together these used 14 vCPU-minutes."]}}